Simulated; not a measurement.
{"formula": "Ca2(O2)F2", "space_group": "C2/m", "property": "infrared spectrum", "method": {"name": "r²SCAN, from the harmonic vibrations at Γ and the Born charges", "program": "dft", "known_error": "In our tests of r²SCAN on 200 measured infrared and Raman lines of 41 crystals, half of the frequencies were within 1.6% and nine in ten within 7%, soft ones worst, but no intensity was compared with a measurement."}, "notes": ["By symmetry, the optical modes are 6Ag + 3Bg, seen in Raman spectra alone; and 2Au + 4Bu, seen in infrared spectra alone.", "Only a few kinds of bond are examined in naming a mode's motion, so it may also stretch others.", "The lines are at their harmonic, transverse frequencies. Stability away from Γ wasn't calculated. Intensities are areas, averaged over directions and for a mole of the formula as it's written. A relative one has the largest as 100, and is null where symmetry forbids the line. Brackets give the direction of the field that is absorbed. Only the main shares of the kinetic energy are given.", "The remaining notes are on the crystal's structure and ground state.", "The gap in r²SCAN is typically 20 to 30% too narrow, by our tests."], "caution": "Some of these results are doubtful; see the notes after them.", "values": {"infrared_active_lines": 6, "strongest_line_cm-1": 270, "its_intensity_km_per_mol": 500, "total_intensity_km_per_mol": 1774, "highest_polar_longitudinal_frequency_cm-1": 506, "lines": [{"frequency_cm-1": 146, "symmetry": "Bg", "relative_intensity": null, "raman_active": true, "kinetic_energy": "Ca 73%"}, {"frequency_cm-1": 164, "symmetry": "Ag", "relative_intensity": null, "raman_active": true, "kinetic_energy": "Ca 86%"}, {"frequency_cm-1": 251, "symmetry": "Bu (⊥ b)", "relative_intensity": 99, "raman_active": false, "kinetic_energy": "Ca 43%, O 36%, F 21%"}, {"frequency_cm-1": 270, "symmetry": "Bu (⊥ b)", "relative_intensity": 100, "raman_active": false, "kinetic_energy": "F 56%, Ca 38%"}, {"frequency_cm-1": 271, "symmetry": "Ag", "relative_intensity": null, "raman_active": true, "kinetic_energy": "F 62%, Ca 30%"}, {"frequency_cm-1": 276, "symmetry": "Au (∥ b)", "relative_intensity": 56, "raman_active": false, "kinetic_energy": "O 77%, Ca 21%", "motion": "shifts O₂ groups"}, {"frequency_cm-1": 278, "symmetry": "Bu (⊥ b)", "relative_intensity": 11, "raman_active": false, "kinetic_energy": "F 55%, O 42%"}, {"frequency_cm-1": 287, "symmetry": "Au (∥ b)", "relative_intensity": 61, "raman_active": false, "kinetic_energy": "F 73%, Ca 26%"}, {"frequency_cm-1": 296, "symmetry": "Ag", "relative_intensity": null, "raman_active": true, "kinetic_energy": "F 77%, Ca 20%"}, {"frequency_cm-1": 315, "symmetry": "Bg", "relative_intensity": null, "raman_active": true, "kinetic_energy": "F 40%, O 32%, Ca 27%"}, {"frequency_cm-1": 338, "symmetry": "Bg", "relative_intensity": null, "raman_active": true, "kinetic_energy": "O 54%, F 46%"}, {"frequency_cm-1": 339, "symmetry": "Ag", "relative_intensity": null, "raman_active": true, "kinetic_energy": "Ca 46%, O 37%, F 17%"}, {"frequency_cm-1": 365, "symmetry": "Bu (⊥ b)", "relative_intensity": 28, "raman_active": false, "kinetic_energy": "O 74%, F 17%", "motion": "shifts O₂ groups"}, {"frequency_cm-1": 373, "symmetry": "Ag", "relative_intensity": null, "raman_active": true, "kinetic_energy": "O 52%, F 30%, Ca 18%"}, {"frequency_cm-1": 896, "symmetry": "Ag", "relative_intensity": null, "raman_active": true, "kinetic_energy": "O 100%", "motion": "stretches O–O"}]}, "structure": {"cell": {"a": 6.399, "b": 3.93, "c": 6.289, "beta": 97.87}, "sites": [["Ca", "4i", 0.2046, 0, 0.254], ["O", "4i", 0.4294, 0, 0.5849], ["F", "4i", 0.1573, 0, 0.8716]], "relaxed_in": "r²SCAN", "starting_structure": "a calculated one from the Open Quantum Materials Database"}, "ground_state": {"method": "r²SCAN", "program": "dft", "energy_above_hull_meV_per_atom": 5, "magnetic_order": "none"}, "notes_on_the_results": {"notes": ["The second strongest line, at 251 cm⁻¹, is 99% as strong as the strongest, so a small error could make them change places.", "The Born charges, as means over directions and each element's atoms, are 2.37 for Ca, −1.11 for O and −1.26 for F."]}, "run_times": {"this_property": ["r²SCAN DFPT Γ-point phonons, permittivity and Born charges with their ground state (6 atoms, 108 k-points, further k-points of its own for the field's response): 10 s on 16 vCPUs (AMD EPYC)."]}}